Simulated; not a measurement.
{"formula": "Co4Zn5", "space_group": "I4/mmm", "property": "orbital make-up of the electronic states", "method": {"name": "r²SCAN, with Löwdin's projections of the states", "program": "our DFT code", "known_error": "In our tests on 61 crystals, our DFT code and VASP agreed within 0.05 eV on a centre and 1 point on a share nine times in ten, but another choice of orbitals often changes a share by 10 to 60% of itself, and typically moves a centre by 0.1 eV, or by 0.3 for an early metal's d and 0.7 for a metal's p."}, "notes": ["Our DFT code projects the states on free atoms' orbitals, made orthogonal by Löwdin's method, and our own script averages over energy, so counts and shares are approximate.", "A shell's centre is the mean energy of the middle 80% of its filled states, over all its element's atoms, and its marks are the means around their 10% and 90% points. Its count includes its share of the bonds, so a formally empty shell has one too.", "In our tests against measurement (in arXiv:1505.05245 and arXiv:2007.11150), r²SCAN put the d states of Zn and Cd 1.6 to 3.2 eV too high.", "Energies are from the Fermi level, and states are counted down to −12 eV, or −17 for Zn 3d. A shell may have gaps between its marks, so its centre is a mean and needn't be a level. Weight in a distant band can pull a mark far out, and the centre too.", "Densities of states are of both spins, and are converged to about 5%, except beside narrow peaks and in dips. Those at the Fermi level are averaged over about 0.1 eV, so beside a steep edge they take in its tail.", "The rest of the states lies in shells that aren't named, such as most elements' outer s, or in no orbital, as between the atoms. Most metals' empty p shells aren't projected on, so their neighbours' counts and shares take in part of that weight.", "The remaining notes are on the crystal's structure and ground state.", "r²SCAN puts the magnetic metals Cr, Fe and Co too low in energy beside many of their compounds, so one that has been made can seem unstable, most of all where that element is among its competing phases.", "r²SCAN can give a metal moments that are too large, or that the real one lacks, and can choose the wrong order."], "structure": {"cell": {"a": 7.737, "c": 3.691}, "sites": [["Co", "8i", 0.3385, 0, 0], ["Zn", "2a", 0, 0, 0], ["Zn", "8h", 0.3298, 0.3298, 0]], "relaxed_in": "r²SCAN", "starting_structure": "a calculated one from the Alexandria database"}, "values": {"filled_shells": {"Co 3d": {"electrons_per_atom": 7.9, "centre_eV": -2.47, "lower_mark_eV": -4.3, "upper_mark_eV": -0.8}, "Zn 3d": {"electrons_per_atom": 10.0, "centre_eV": -7.84, "lower_mark_eV": -8.5, "upper_mark_eV": -7.2}}, "states_at_the_fermi_level_per_eV_per_atom": 0.42, "mean_states_per_eV_per_atom_in_ranges_from_the_fermi_level": {"−1.5 to 0 eV": 0.69, "−0.3 to 0 eV": 0.38, "0 to 0.3 eV": 0.46, "0 to 1.5 eV": 0.59}, "shares_at_the_fermi_level_percent": {"Co 3d": 63, "Zn 3d": 1, "the rest": 36}, "states_at_the_fermi_level_per_eV_per_atom_of_its_element": {"Co 3d": 0.6, "Zn 3d": 0.009}}, "ground_state": {"method": "r²SCAN", "program": "our DFT code", "energy_above_hull_meV_per_atom": 66, "magnetic_order": "ferromagnetic"}, "notes_on_the_results": {"notes": ["Within 1.5 eV of the Fermi level the density of states, per eV and atom and averaged over about 0.1 eV, is highest (1.07) at +1.10 eV. It stays above half of that from +0.63 to +1.33 eV. Within 1.5 eV of the Fermi level it is lowest (0.26) at +0.40 eV."]}, "run_times": {"this_property": ["Our DFT code, r²SCAN single point with density of states (9 atoms, 11×11×11 k-mesh, 20×20×20 k-mesh for the density of states, spin-polarised): 66 s on 16 vCPUs (AMD EPYC)."]}}